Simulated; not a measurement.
{"formula": "MgAl2(AsO4)2(OH)2·8H2O", "space_group": "P-1", "property": "orbital make-up of the electronic states", "method": {"name": "r²SCAN, with Löwdin's projections of the states", "program": "our DFT code", "known_error": "In our tests on 61 crystals, our DFT code and VASP agreed within 0.05 eV on a centre and 1 point on a share nine times in ten, but another choice of orbitals often changes a share by 10 to 60% of itself, and typically moves a centre by 0.1 eV, or by 0.3 for an early metal's d and 0.7 for a metal's p."}, "notes": ["Our DFT code projects the states on free atoms' orbitals, made orthogonal by Löwdin's method, and our own script averages over energy, so counts and shares are approximate.", "A shell's centre is the mean energy of the middle 80% of its filled states, over all its element's atoms, and its marks are the means around their 10% and 90% points. Its count includes its share of the bonds, so a formally empty shell has one too.", "What a shell has below the lowest energy that is counted, as in the 2s bands of N, O and F, is left out, so its count can be short.", "Energies are from the valence-band top, and states are counted down to −12 eV, or −17 for As 4s. A shell may have gaps between its marks, so its centre is a mean and needn't be a level. Weight in a distant band can pull a mark far out, and the centre too.", "The shares of the highest filled and the lowest empty state are means over any states that are degenerate with them. Those within 0.3 eV can differ, since a flatter band nearby can outweigh that state.", "The remaining notes are on the crystal's structure and ground state.", "The gap in r²SCAN is typically 20 to 30% too narrow, by our tests."], "caution": "Some of these results are doubtful; see the notes after them.", "structure": {"cell": {"a": 5.381, "b": 6.982, "c": 10.35, "alpha": 97.6, "beta": 101.93, "gamma": 110.14}, "sites": [["Mg", "1a", 0, 0, 0], ["Al", "1f", 0.5, 0, 0.5], ["Al", "1h", 0.5, 0.5, 0.5], ["H", "2i", 0.0628, 0.585, 0.2588], ["H", "2i", 0.0933, 0.6492, 0.8193], ["H", "2i", 0.183, 0.671, 0.5124], ["H", "2i", 0.1927, 0.3955, 0.9492], ["H", "2i", 0.3147, 0.9426, 0.2046], ["H", "2i", 0.3141, 0.4046, 0.1014], ["H", "2i", 0.3403, 0.5037, 0.722], ["H", "2i", 0.4158, 0.3127, 0.6751], ["H", "2i", 0.4743, 0.9974, 0.8804], ["As", "2i", 0.0169, 0.9268, 0.6664], ["O", "2i", 0.1055, 0.5103, 0.8069], ["O", "2i", 0.1033, 0.9052, 0.828], ["O", "2i", 0.1295, 0.3134, 0.4366], ["O", "2i", 0.1876, 0.9356, 0.3496], ["O", "2i", 0.2441, 0.3139, 0.0121], ["O", "2i", 0.3095, 0.061, 0.6272], ["O", "2i", 0.329, 0.9547, 0.113], ["O", "2i", 0.3731, 0.7157, 0.5085], ["O", "2i", 0.4808, 0.4686, 0.6866]], "relaxed_in": "r²SCAN", "starting_structure": "a measured one from the Crystallography Open Database"}, "values": {"filled_shells": {"Al 3p": {"electrons_per_atom": 0.7, "centre_eV": -4.18, "lower_mark_eV": -6.9, "upper_mark_eV": -1.9}, "H 1s": {"electrons_per_atom": 0.4, "centre_eV": -6.48, "lower_mark_eV": -7.5, "upper_mark_eV": -3.8}, "As 4s": {"electrons_per_atom": 0.5, "centre_eV": -8.33, "lower_mark_eV": -8.7, "upper_mark_eV": -6.6}, "As 4p": {"electrons_per_atom": 1.2, "centre_eV": -4.41, "lower_mark_eV": -5.9, "upper_mark_eV": -2.5}, "O 2p": {"electrons_per_atom": 5.1, "centre_eV": -2.87, "lower_mark_eV": -6.9, "upper_mark_eV": -0.6}}, "shares_within_0.3_eV_of_the_valence_band_top_percent": {"O 2p": 98, "the rest": 1}, "shares_within_0.3_eV_of_the_conduction_band_bottom_percent": {"H 1s": 25, "As 4s": 19, "O 2p": 15, "Al 3p": 1, "the rest": 40}, "shares_of_the_highest_filled_state_percent": {"O 2p": 99, "the rest": 1}, "shares_of_the_lowest_empty_state_percent": {"H 1s": 27, "As 4s": 18, "O 2p": 12, "the rest": 43}}, "ground_state": {"method": "r²SCAN", "program": "our DFT code", "energy_above_hull_meV_per_atom": 0, "magnetic_order": "none"}, "notes_on_the_results": {"notes": ["The rest of the states lies in shells that aren't named, such as most elements' outer s, or in no orbital, as between the atoms. At the conduction-band bottom it is so large that the named shells are a poor description. Most metals' empty p shells aren't projected on, so their neighbours' counts and shares take in part of that weight."]}, "run_times": {"this_property": ["Our DFT code, r²SCAN single point with density of states (41 atoms, 60 k-points, 648-point k-mesh for the density of states): 69 s on 16 vCPUs (AMD EPYC)."]}}